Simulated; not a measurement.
{"formula": "AlVO4", "space_group": "C2/m", "property": "point defect", "of": {"defect": "N on O's site", "site": ["O", "4i", 0.1405, 0, 0.0088]}, "method": {"name": "r²SCAN supercell at one k-point, searched from several starting structures in PBEsol, relaxed in VASP, given its energies by single points in our DFT code, corrected for its size, and set against HSE06's band edges", "program": "VASP 6.6.1 for the supercells' structures, with our DFT code for their energies, our DFT code for the band edges and the permittivity, and pydefect 0.10.1 for the correction", "known_error": "Twenty-four acceptors' levels were 0.26 eV from measured ones on average, and mostly too deep; formation energies were 0.5 eV off for Schottky and Frenkel pairs, nearly all in halides, and a like calculation of neutral oxygen vacancies was 0.8 eV off. All those tests but the oxygen vacancies' had VASP's energies for the supercells, and not our DFT code's. The cells weren't relaxed again in our DFT code, which would usually change the energies only slightly. A capture's relaxation and emission peak are more sensitive to that."}, "notes": ["No charge more positive than +3 was calculated, though it may reach one, so a level may be missing, and the formation energy too high. Only the nearest neighbours are listed, so longer bonds may be left out. In such a compound of V, HSE06's gap may be too wide as well as too narrow, and the levels' depths err with it. The edges' error also passes into the formation energies of charged states, and of those with a shallow or localised carrier.", "The remaining notes are on the crystal's structure and ground state.", "In our tests on thirteen oxides of pentavalent V, the gap in r²SCAN was from 13% narrower than the measured one to 30% wider, and more often wider."], "caution": "Some of these results are doubtful; see the notes after them.", "values": {"host_band_gap_eV": 3.87, "stable_charges": null, "transition_levels": [{"charges": "+3/+2", "above_valence_band_eV": null, "below_conduction_band_eV": null}, {"charges": "+2/-1", "above_valence_band_eV": null, "below_conduction_band_eV": null}], "formation_energy_with_fermi_level_at_valence_band_top_eV": {"+3": null, "+2": 0.31, "+1": null, "0": 4.17, "-1": 6.02}, "formation_energy_with_fermi_level_in_mid_gap_eV": 4.09, "growth_for_these_energies": {"favours_the_defect": "most", "chemical_potentials_from_elements_at_0_K_eV": {"N": -1.03, "O": -1.82}, "in_equilibrium_with": ["N₂ gas at 1000 K and 1 bar", "solid Al₂O₃ from the Materials Project", "solid V₆O₁₃ from the Materials Project"]}, "unpaired_electrons": {"+3": null, "+2": 1, "-1": 0}, "capture_of_a_carrier": {"charge_before": 0, "captures": "electron", "zero_phonon_line_eV": 2.02, "relaxation_energy_eV": 1.0, "mean_phonon_energy_meV": 84, "huang_rhys_factor": 11.9, "classical_barrier_to_nonradiative_capture_eV": 0.25, "emission_peak_if_radiative_eV": 1.01, "emission_width_at_300_K_eV": 0.71}}, "structure": {"cell": {"a": 11.665, "b": 3.601, "c": 6.372, "beta": 107.87}, "sites": [["Al", "4i", 0.2053, 0, 0.3179], ["V", "4i", 0.1012, 0, 0.7386], ["O", "4i", 0.0515, 0, 0.3465], ["O", "4i", 0.1405, 0, 0.0088], ["O", "4i", 0.2616, 0, 0.6476], ["O", "4i", 0.3667, 0, 0.3027]], "relaxed_in": "r²SCAN", "starting_structure": "a calculated one from the Alexandria database"}, "ground_state": {"method": "r²SCAN", "program": "our DFT code", "energy_above_hull_meV_per_atom": 11, "magnetic_order": "none"}, "notes_on_the_results": {"notes": ["Charges from +3 to −1 were calculated, in a supercell of 96 atoms whose images lie 9.6 Å apart. There, at one mean-value k-point, away from Γ, VASP relaxed 20 defect structures with PBEsol, and then, with r²SCAN, the best at each charge that the defect held. A relaxation stops, often at its first step in the second functional, once it is predicted to gain under 4 meV more in the first or 8 meV in the second, and that gain is counted. One that runs out of steps may have up to 50 meV left. The size correction (after Kumagai and Oba) uses a static permittivity of 11 to 32 by axis. Of three sites it is on the one that is lowest at a charge of −1, by 0.01 and 0.69 eV in PBEsol. Its other charges were started only there, and on another site its levels may differ. Of the four sites that O has, only three were calculated.", "Aligned by the mean electrostatic potential, HSE06's valence-band top lies 0.72 eV below r²SCAN's, and its conduction-band bottom 0.48 eV above r²SCAN's, whose gap is 2.68 eV with the supercell's settings. Unless it is said below, a deep level stays put while those edges move, so its depth changes by that edge's shift.", "The formation energies and levels are from single points in our DFT code with r²SCAN, at the same k-point, on the structures that VASP relaxed: the perfect cell's and the defect's at charges of +3, +2, +1, 0 and −1, and also as the trapped hole distorts it. The elements' energies are our DFT code's too, as the chemical potentials are. The structures, the spins, the orbitals that decide which states count and the relaxation that follows a capture are VASP's. So are r²SCAN's own gap and band edges above, and the energy by which the perfect crystal traps a carrier, which therefore compares only roughly with the energies here.", "At a charge of −1, it has 1 V at 1.61 Å and 1 Al at 1.89 Å, where O had 1 V at 1.64 Å and 1 Al at 1.88 Å. At a charge of +2, with one unpaired electron and 55% of the atoms' spin on one N, it has 1 O at 1.31 Å, where O had 1 V at 1.64 Å and 1 Al at 1.88 Å (of which 1 Al is now 2.97 Å away and 1 V is now 1.85 Å away), and lies 1.2 Å off the site. At a charge of +3, it has 1 O at 1.23 Å, where O had 1 V at 1.64 Å and 1 Al at 1.88 Å (of which 1 Al is now 3.09 Å away and 1 V is now 1.92 Å away), and lies 1.2 Å off the site.", "At a charge of 0 the defect can capture an electron from the conduction-band bottom, which frees 2.02 eV. The atoms then move, by 1.2 amu^½ Å in mass-weighted distance, and give 1.00 eV to phonons, so the emission peaks at 1.01 eV. Of that relaxation, 0.29 eV is the correction for the cell's size, mostly for the ions' polarisation beyond it. The motion and its forces are only those within the cell. By the forces that set off that motion, the phonons' mean energy is 84 meV, and so the Huang–Rhys factor is 12. That makes the band 0.68 eV wide at half its height in the cold, and 0.71 eV at 300 K. The two states' parabolas cross 0.25 eV up, which is the classical barrier to capture without light. Any error in HSE06's gap passes into these energies. This capture is at the level (0/−1), 1.86 eV above the valence-band top and 2.02 eV below the conduction-band bottom. That isn't among the levels above, since the state at a charge of 0 misses being stable by 0.05 eV where it comes nearest. In that state, with one unpaired electron and 55% of the atoms' spin on one N, it has 1 V at 1.72 Å and 1 Al at 1.94 Å, where O had 1 V at 1.64 Å and 1 Al at 1.88 Å. Stiff modes rule the phonons' mean energy, so the Huang–Rhys factor is a lower bound. The electron is taken from its band's edge, though by this method it first traps itself in this crystal, by 0.48 eV, which would lower the zero-phonon line by as much. In our tests in GaN, this method's emission peaks were 0.15 to 0.9 eV too low.", "N₂ and O₂ are taken as no richer than at 1000 K and 1 bar, and all else is at 0 K. With the Fermi level near enough to the valence-band top its energy is below zero, so it would form until it had pushed the Fermi level back.", "With two or more holes, this defect may have a lower structure than the search found, since the atoms around it can then bond or move in more ways than were tried. So the values that this is likeliest to change aren't given, and the others are for the structures that were found.", "The remaining notes are on the crystal's structure and ground state.", "The crystal lies 11 meV per atom above another structure of this formula, one from the Materials Project in space group P-1."]}, "run_times": {"this_property": ["Our DFT code, r²SCAN single point (12 atoms, 80 k-points): 7 s on 4 vCPUs (Intel Xeon).", "Our DFT code, HSE06 single point with band energies (12 atoms, 80 k-points, bands at 8 k-points): 76 s on 16 vCPUs (Intel Xeon).", "Our DFT code, r²SCAN single point with band energies (12 atoms, 196 k-points, bands at 4 k-points): 13 s on 4 vCPUs (Intel Xeon).", "Our DFT code, r²SCAN DFPT Γ-point phonons, permittivity and Born charges with their ground state (12 atoms, 120 k-points, further k-points of its own for the field's response): 20 s on 16 vCPUs (AMD EPYC).", "pydefect, finite-size charge corrections, 30 runs: 2 to 4 s each on 4 vCPUs, summing to 88 s.", "Our DFT code, r²SCAN single point, 7 runs (96 atoms, 1 k-point): from 25 s to 2.6 min (spin-polarised, charged cell) on 4 vCPUs (Intel Xeon), summing to 10 min.", "Our DFT code, r²SCAN single point with band energies (12 atoms, 196 k-points, bands at 18 k-points): 26 s on 4 vCPUs (Intel Xeon).", "Its runs, timed or not, include those on the perfect crystal, and any on an element, but not those behind its hull of competing phases."]}}